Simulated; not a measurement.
{"formula": "Sr2AgBiO6", "space_group": "P2_1/c", "property": "relaxed structure and formation energy", "method": {"name": "r²SCAN", "program": "dft", "known_error": "On oxides and halides in our tests, it missed measured formation enthalpies by 0.07 eV per atom and volumes by 1% on average. Its competing phases and elements may have used any of our builds. Put on one zero, their energies agreed within 0.13 meV per atom in nine of ten, but about one magnetic run in fifty ended in another state."}, "notes": ["A learned potential took the relaxation's first steps, and DFT finished it. No distortion of lower symmetry was looked for, except any that an order of spins or orbitals brings, so the crystal may be unstable against one.", "The values with spin–orbit coupling rest on a further run, with no atom moved. All the others leave it out. In our tests on four compounds of Pb, formation energies lay 0.12 eV per atom below measured enthalpies on average without the coupling, and 0.03 below with it.", "The hull is built from a list of measured and predicted phases of these elements, in the same method. Most of those were relaxed by a learned potential and then loosely by DFT, which in a few left the potential's cell as it was.", "In our tests the cohesive energies of 22 transition metals missed by 0.4 eV per atom on average, and a compound carries its elements' errors in proportion.", "Without spin–orbit coupling, which lowers free atoms of Tl, Pb, Bi and Po, the cohesive energy is too high.", "A label such as O1 counts that element's sites, in the structure's order.", "Our list of phases has no other structure of this formula, so none was compared.", "In our tests on oxides and fluorides of Cu or Ag that is beyond divalent, the gap in r²SCAN was typically 45 to 65% narrower than HSE06's, which may itself be too wide."], "values": {"formation_energy_eV_per_atom": -1.686, "energy_above_hull_meV_per_atom": 46, "cohesive_energy_eV_per_atom": 4.26, "band_gap_eV": 1.51, "gap_is_direct": false, "least_direct_gap_eV": 1.56, "density_g_per_cm3": 6.52, "volume_Å3_per_atom": 14.97, "magnetic_order": "none", "formation_energy_with_spin_orbit_eV_per_atom": -1.642, "band_gap_with_spin_orbit_eV": 1.52, "least_direct_gap_with_spin_orbit_eV": 1.57, "dimensions_of_bonding": 3, "is_polar": false, "nearest_neighbours_Å": {"Ag–O": 2.0, "Bi–O": 2.04, "Sr–O": 2.46}, "neighbours": {"Ag": "4 O at 2.00 Å [AgO₄ square, angles 86 to 94°]", "Sr": "8 O (6 at 2.46 to 2.65 and 2 at 3.04 to 3.21 Å) [2 more O at 3.59 to 3.67 Å]", "Bi": "6 O (2 at 2.04 and 4 at 2.15 Å) [BiO₆ octahedron, angles 81 to 99°]", "O1": "1 Bi at 2.04 Å and 4 Sr (2 at 2.46 to 2.65 and 2 at 3.04 to 3.21 Å)", "O2": "1 Ag at 2.00 Å, 1 Bi at 2.15 Å (Ag–O–Bi 139°) and 2 Sr at 2.54 and 2.62 Å", "O3": "1 Ag at 2.00 Å, 1 Bi at 2.15 Å (Ag–O–Bi 138°) and 2 Sr at 2.51 and 2.58 Å"}, "shortest_distances_of_other_pairs_Å": {"Sr–Bi": 3.52, "Ag–Sr": 3.55, "Sr–Sr": 3.65, "Ag–Bi": 3.88}, "lowest_mixture_of_other_formulas": [{"formula": "Sr4Bi2O9", "space_group": "P2_1/c", "share_of_atoms": 0.375, "formation_energy_eV_per_atom": -2.206, "structure_is_by_analogy": true}, {"formula": "SrAg2O4", "space_group": "I4_1/a", "share_of_atoms": 0.35, "formation_energy_eV_per_atom": -1.11, "structure_is_by_analogy": true}, {"formula": "Sr2Bi2O7", "space_group": "Imma", "share_of_atoms": 0.275, "formation_energy_eV_per_atom": -1.875, "structure_is_by_analogy": true}], "energy_above_that_mixture_meV_per_atom": 46}, "structure": {"cell": {"a": 5.346, "b": 5.633, "c": 11.174, "beta": 117.14}, "sites": [["Ag", "2a", 0, 0, 0], ["Sr", "4e", 0.2864, 0.0354, 0.7541], ["Bi", "2d", 0.5, 0, 0.5], ["O", "4e", 0.2113, 0.0169, 0.3025], ["O", "4e", 0.2755, 0.7334, 0.0696], ["O", "4e", 0.3344, 0.2161, 0.0719]], "relaxed_in": "r²SCAN", "before_relaxation": {"source": "a calculated one from the Alexandria database", "space_group": "P2_1/c", "cell": {"a": 5.369, "b": 5.709, "c": 11.512, "beta": 116.46}, "sites": [["Ag", "2a", 0, 0, 0], ["Sr", "4e", 0.2883, 0.038, 0.7535], ["Bi", "2d", 0.5, 0, 0.5], ["O", "4e", 0.2078, 0.0225, 0.3061], ["O", "4e", 0.2795, 0.7344, 0.0738], ["O", "4e", 0.3388, 0.2171, 0.0774]]}}, "notes_on_the_results": {"notes": ["Through its 4 O, Ag shares edges with 2 Sr, and corners with 4 Sr and 4 Bi. Through its 8 O, Sr shares faces with 2 Sr and 1 Bi, edges with 1 Ag, 2 Sr and 2 Bi, and corners with 2 Ag, 4 Sr and 1 Bi. Through its 6 O, Bi shares faces with 2 Sr, edges with 4 Sr, and corners with 4 Ag and 2 Sr.", "The formation energy is relative to fcc Ag, fcc Sr (ferromagnetic in r²SCAN, unlike the real metal; the moments lower that metal by about 8 meV per Sr atom), rhombohedral Bi and O₂ molecules.", "No moments survive from a start with parallel spins.", "The band gap is indirect, from Γ to the zone-boundary point k = (0.5, 0.5, 0). The least direct gap lies at a point near k = (0.5, 0.43, 0). Here k is in the reciprocal axes of the conventional cell."]}, "run_times": {"relaxation_and_ground_state": ["The learned potential PET-MAD, first guess at the structure, which DFT may not use (20 atoms): 13 s on 4 vCPUs (AMD EPYC).", "r²SCAN single point, 2 runs (20 atoms): 10 s (24 k-points) and 24 s (36 k-points, spin-polarised) on 4 vCPUs (AMD EPYC).", "r²SCAN single point (20 atoms, 140 k-points): 17 s on 16 vCPUs (AMD EPYC).", "r²SCAN relaxation (20 atoms, 36 k-points, 9 steps): 17 s on 16 vCPUs (AMD EPYC).", "r²SCAN single point with band energies, 2 runs (20 atoms, 36 k-points): 13 s (bands at 35 k-points) and 31 s (bands at 94 k-points) on 16 vCPUs.", "r²SCAN single point with band energies (20 atoms, 36 k-points, bands at 19 k-points): 19 s on 4 vCPUs (AMD EPYC).", "r²SCAN+SOC single point with band energies (20 atoms, 24 k-points, bands at 14 k-points): 20 s on 16 vCPUs (AMD EPYC).", "Together these used 31 vCPU-minutes."]}}